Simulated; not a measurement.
{"formula": "CrSi2", "space_group": "P6_222", "property": "surface energy and band edges", "of": {"face": "(1 0 -1 1)", "terminations": ["half a plane of Si, with Si at 0.54 Å beneath it as cut", "half a plane of Si, with Si at 0.54 Å beneath it as cut"]}, "method": {"name": "r²SCAN on a slab, with HSE06 for the band edges that are marked so", "program": "dft", "known_error": "In our tests on ten faces, ionisation energies were on average 0.4 eV off in HSE06 and 0.8 in r²SCAN, and up to 1.1 and 1.7 too low (MgO), and seven faces' affinities 0.3 and 0.4 eV off on average, and up to 0.9 and 1.2; the surface energy is untested."}, "notes": ["The slab has no spin, so any moment that Cr would take up at the face is left out.", "The band edges given are the crystal's own.", "Broken Si–Si bonds may be left dangling, and a face that rebonds can have a far lower energy and other band edges.", "The surface stress is rough: in our test on one face of a metal, it went from 0.8 to 1.9 N/m with the mesh and the thickness.", "The cut leaves half of one plane on each side, and a face that ends in a whole plane can have very different values.", "The cut breaks 34.2 Cr–Si (2.45 to 2.52 Å), 21.8 Si–Si (2.45 to 2.52 Å) and 6.2 Cr–Cr (3.03 Å) bonds per nm², for the two new faces together.", "The slab's two sides end in the same planes, but their atoms may lie differently, so its energy and stress are their means, and any pair of numbers has one for each.", "The slab is bare and stoichiometric. A learned potential (PET-OMat) chose its cut and starting positions, from which r²SCAN relaxed it, with its middle held. A reconstruction may have been missed.", "The remaining notes are on the crystal's structure and ground state.", "A real form can lie above another if it is made at high pressure or temperature. DFT can also misrank two forms, as r²SCAN puts rutile above anatase, and hcp Co above bcc.", "r²SCAN puts the magnetic metals Cr, Fe and Co too low in energy beside many of their compounds, so one that has been made can seem unstable, most of all where that element is among its competing phases.", "In an intermetallic compound, boride, carbide or silicide of a transition metal, the gap in r²SCAN can be too wide as well as too narrow."], "caution": "Some of these results are doubtful; see the notes after them.", "structure": {"cell": {"a": 4.365, "c": 6.314}, "sites": [["Cr", "3c", 0.5, 0, 0], ["Si", "6i", 0.1661, 0.3322, 0]], "relaxed_in": "r²SCAN", "starting_structure": "a measured one from the Crystallography Open Database", "slab": {"atoms": 108, "thickness_A": 19.5, "surface_cell": {"a": 7.68, "b": 8.73, "gamma": 106.5}}}, "values": {"mean_surface_energy_J_per_m2": 2.33, "ionisation_energy_eV": [4.78, 4.75], "electron_affinity_eV": [4.21, 4.18], "ionisation_energy_hse06_eV": [4.84, 4.77], "electron_affinity_hse06_eV": [3.46, 3.39], "work_function_eV": [4.86, 4.83], "mean_tensile_surface_stress_averaged_over_directions_N_per_m": 2.6, "outer_atoms_move_out_from_slab_middle_A": [{"Si": -0.02}, {"Si": -0.02}]}, "measured": ["Measured on CrSi2 (P6222): work function 3.9 eV (approximate mid-value of reported values).", "Measured on CrSi2 (P6222): work function 3.78 eV."], "ground_state": {"method": "r²SCAN", "program": "dft", "energy_above_hull_meV_per_atom": 21, "magnetic_order": "none"}, "notes_on_the_results": {"notes": ["The slab has no gap, because its faces have states of their own or charge passes between them. Moments or a larger reconstruction could open a gap and lower the energy.", "HSE06 was run on a mesh that is coarse for a slab with no gap, so its band edges are less sure.", "Another cut of this face gives 2.36 J/m², as the mean of its two sides.", "Another cut of this face gives 2.35 J/m².", "The remaining notes are on the crystal's structure and ground state.", "The crystal lies 21 meV per atom above another structure of this formula, one from the Materials Project in space group I4/mmm."]}, "run_times": {"this_property": ["The learned potential PET-OMat, first guess at the structure, which DFT may not use (9 atoms): 11 s on 4 vCPUs (Intel Xeon).", "The learned potential PET-OMat, screening and relaxations of candidate slabs, 3 runs (at most 128 atoms): from 44 s (1 face) to 2.4 min (14 faces) on 16 vCPUs, summing to 4.0 min.", "r²SCAN relaxation in a fixed cell, 21 runs (cell with vacuum): from 18 s (18 atoms, 36 k-points, 5 steps) to 27 min (108 atoms, 25 k-points, 5 steps) on 16 vCPUs, summing to 2.0 h.", "r²SCAN single point, 29 runs: from 11 s (36 atoms, 15 k-points, cell with vacuum) to 25 min (108 atoms, 56 k-points, cell with vacuum) on 16 vCPUs, summing to 1.9 h.", "r²SCAN single point, 9 runs: from 20 s (9 atoms, 315 k-points) to 4.2 min (9 atoms, 2,080 k-points) on 4 vCPUs, summing to 11 min.", "r²SCAN single point with band energies (27 atoms, 169 k-points, bands at 34 k-points, cell with vacuum): 57 s on 16 vCPUs (AMD EPYC).", "r²SCAN single point with band energies, 2 runs (9 atoms, bands at 1 k-point): 6 s (245 k-points) and 7 s (180 k-points) on 4 vCPUs (AMD EPYC).", "HSE06 single point with band energies (9 atoms, 180 k-points, bands at 2 k-points): 22 s on 16 vCPUs (AMD EPYC).", "HSE06 single point, 7 runs (cell with vacuum): from 72 s (18 atoms, 25 k-points) to 54 min (72 atoms, 9 k-points) on 16 vCPUs (AMD EPYC), summing to 2.6 h.", "HSE06 single point, with its SCF unconverged, 2 runs (cell with vacuum): 7.2 min (72 atoms, 9 k-points) and 13 min (54 atoms, 10 k-points) on 16 vCPUs (AMD EPYC).", "Together these used 111 vCPU-hours.", "These runs were for 7 cuts of its faces together."]}}